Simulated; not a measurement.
{"formula": "Nb2V3Ni", "space_group": "R-3m", "property": "optical response and colour of a metal", "method": {"name": "r²SCAN", "program": "dft", "known_error": "In our tests on 21 metals, its reflectance near 633 nm missed the measured one by 4 percentage points in the median, but by 19 to 28 in copper, TiN and AuAl₂, and in an earlier test by 38 in VN."}, "notes": ["The spectrum is that of independent particles, without local fields or spin–orbit coupling. The free electrons' damping isn't calculated, but taken as 0.1 eV. The transitions between bands are smeared by 0.1 eV, and their lifetimes, which would smooth peaks and dips, are left out.", "A reflectance is a flat surface's at normal incidence, and the colour is that of its mirror reflection in daylight. They and ε are means over polarisations. The film is free-standing and has that mean ε, and the sunlight is AM1.5G. The sphere is far smaller than the wavelength, and a value for a range is a mean over photon energy.", "The lowest plasmon is taken as the first energy at which ε₁ rises through zero with an ε₂ under 2, or under 5 if that zero is sharp. The strongest peak of energy loss can lie far higher. Over 8 eV ε₁ often grazes zero, so the plasmon can be many eV wide, and another zero could have counted. Its energy hasn't been tested against measurement."], "caution": "The crystal's structure or ground state is in some doubt; see the notes after the results.", "values": {"unscreened_plasma_energy_of_free_electrons_eV": 3.64, "least_unscreened_plasma_energy_over_polarisations_eV": 3.51, "polarisation_of_plasmon_and_onset": "none, as they are those of the mean ε", "lowest_plasmon_eV": 9.85, "interband_onset_eV": null, "reflectance_percent": {"450 nm": 57, "550 nm": 62, "633 nm": 62, "650 nm": 61}, "permittivity_at_633_nm": {"ε1": 0.71, "ε2": 34}, "interband_ε2": {"0.5 eV": 103, "0.75 eV": 57, "1 eV": 40, "1.25 eV": 42, "1.5 eV": 38, "2 eV": 34, "3 eV": 18, "5 eV": 13}, "colour_CIELAB": {"L*": 83, "a*": -2, "b*": 4, "C*": 4}, "sunlight_absorbed_by_an_opaque_piece_percent": 37, "daylight_through_a_10_nm_film_percent": 14, "width_of_hyperbolic_range_eV": 0.0, "absorption_of_a_small_sphere_in_water_um2_per_um3": {"400 to 700 nm": 11, "700 to 1350 nm": 3.7}, "mean_interband_ε2_from_800_to_2500_nm": 51}, "structure": {"cell": {"a": 4.909, "c": 12.487}, "sites": [["Nb", "6c", 0, 0, 0.3719], ["V", "9d", 0.5, 0, 0.5], ["Ni", "3a", 0, 0, 0]], "relaxed_in": "r²SCAN", "starting_structure": "a calculated one from the Alexandria database"}, "ground_state": {"method": "r²SCAN", "program": "dft", "energy_above_hull_meV_per_atom": 42, "magnetic_order": "none"}, "notes_on_the_results": {"notes": ["The free electrons' plasma energy is 3.64 eV (3.7 across c and 3.5 along c). The mean ε₁ first rises through zero at 1.06 eV, but with an ε₂ of 40 that is too damped to count as a plasmon. The lowest zero that is sharp, or has little loss, is the plasmon at 9.85 eV.", "The mean ε₂ of the transitions between bands is already over 1 at 0.3 eV, the lowest energy that is looked at, so no onset is given. A clear window, in which it stays under 1 just above the plasmon, is looked for only where the plasmon lies under 5 eV.", "At 633 nm, by axis, ε is −1.6 + 34i across c and 5.4 + 35i along c. Depending on the polarisation, it reflects 63% across c and 60% along c, a contrast of 2 points by the unrounded values.", "The absorption of a small sphere of it in water has no strong, clear peak between 0.5 and 5 eV, but rises to 33 μm² per μm³ by 5 eV. The sphere's plasmon needs ε₁ near −3.5 and a small ε₂.", "From 1.37 eV to 1.77 eV, ε₁ is negative for one polarisation and positive for another, and that is the widest of several such stretches. But to count as hyperbolic it has to be larger in size than ε₂ in both, and no such range is 0.05 eV wide. Within that stretch it comes nearest at 1.56 eV, where ε is −3.9 + 37i across c and 7.0 + 34i along c.", "The remaining notes are on the crystal's structure and ground state.", "Another structure of this formula, one built by analogy with a form of Nb₂Mn₃Ni, in space group P6_3/mmc, lies 20 meV per atom below the crystal."]}, "run_times": {"this_property": ["r²SCAN single point with independent-particle optics (6 atoms, 9×9×9 k-mesh, 100 bands, k·p interpolation between the k-points): 65 s on 4 vCPUs (Intel Xeon)."]}}